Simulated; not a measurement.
{"formula": "Cs2AgU2S6", "space_group": "C2/m", "property": "orbital make-up of the electronic states", "method": {"name": "r²SCAN+rVV10, with Löwdin's projections of the states", "program": "our DFT code", "known_error": "In our tests on 61 crystals, our DFT code and VASP agreed within 0.05 eV on a centre and 1 point on a share nine times in ten, but another choice of orbitals often changes a share by 10 to 60% of itself, and typically moves a centre by 0.1 eV, or by 0.3 for an early metal's d and 0.7 for a metal's p."}, "notes": ["Our DFT code projects the states on free atoms' orbitals, made orthogonal by Löwdin's method, and our own script averages over energy, so counts and shares are approximate.", "A shell's centre is the mean energy of the middle 80% of its filled states, over all its element's atoms, and its marks are the means around their 10% and 90% points. Its count includes its share of the bonds, so a formally empty shell has one too.", "Energies are from the valence-band top, and states are counted down to −12 eV, or −17 for Cs 5p, U 6d and S 3p. A shell may have gaps between its marks, so its centre is a mean and needn't be a level. Weight in a distant band can pull a mark far out, and the centre too.", "In reality the 5f states of U are much changed by spin–orbit coupling and by correlation, which are left out, so their figures are only a rough guide.", "The shares of the highest filled and the lowest empty state are means over any states that are degenerate with them. Those within 0.3 eV can differ, since a flatter band nearby can outweigh that state.", "The rest of the states lies in shells that aren't named, such as most elements' outer s, or in no orbital, as between the atoms. Most metals' empty p shells aren't projected on, so their neighbours' counts and shares take in part of that weight.", "The empty d shell of Cs isn't projected on, so the other atoms' shares take in part of that weight.", "The d shell of U is wide enough to take in part of the neighbours' states, so its weight in the filled states can be too high.", "These states are calculated without spin–orbit coupling, which would split Cs 5p.", "The remaining notes are on the crystal's structure and ground state.", "A partly filled 5f shell has several states in r²SCAN, and a calculation can end in one that is up to 0.1 eV per atom above the lowest, with another gap and another ranking of the magnetic orders.", "The ground state's moments on uranium are the spins alone, without the orbital moments that spin–orbit coupling brings. The real moments on uranium, and their order, may be quite different, or they may vanish.", "r²SCAN puts the filled 5f levels of uranium too high and the empty ones too low, so the real gap may be much wider than r²SCAN's.", "With spin–orbit coupling a gap in r²SCAN+rVV10 is usually too narrow, so it needn't be nearer the real one than the gap without.", "r²SCAN+rVV10 can choose the wrong magnetic order, or give one to a crystal that really has none."], "caution": "The crystal's structure or ground state is in some doubt; see the notes after the results.", "structure": {"cell": {"a": 6.848, "b": 11.991, "c": 8.403, "beta": 104.14}, "sites": [["Cs", "4g", 0, 0.1579, 0], ["Ag", "2c", 0, 0, 0.5], ["U", "4h", 0, 0.3344, 0.5], ["S", "4i", 0.2994, 0, 0.3192], ["S", "8j", 0.2317, 0.1791, 0.6801]], "relaxed_in": "r²SCAN+rVV10", "starting_structure": "a calculated one from the Alexandria database"}, "values": {"filled_shells": {"Cs 5p": {"electrons_per_atom": 6.0, "centre_eV": -9.16, "lower_mark_eV": -9.7, "upper_mark_eV": -8.8}, "Ag 4d": {"electrons_per_atom": 9.9, "centre_eV": -3.56, "lower_mark_eV": -4.2, "upper_mark_eV": -1.8}, "U 6d": {"electrons_per_atom": 2.5, "centre_eV": null, "lower_mark_eV": null, "upper_mark_eV": -2.5}, "U 5f": {"electrons_per_atom": 2.8, "centre_eV": -1.4, "lower_mark_eV": -2.8, "upper_mark_eV": -0.3}, "S 3p": {"electrons_per_atom": 4.6, "centre_eV": -2.96, "lower_mark_eV": -4.2, "upper_mark_eV": -1.7}}, "shares_within_0.3_eV_of_the_valence_band_top_percent": {"U 5f": 84, "S 3p": 6, "U 6d": 6, "the rest": 4}, "shares_within_0.3_eV_of_the_conduction_band_bottom_percent": {"U 5f": 82, "S 3p": 8, "U 6d": 6, "the rest": 4}, "shares_of_the_highest_filled_state_percent": {"U 5f": 80, "S 3p": 9, "U 6d": 7, "the rest": 4}, "shares_of_the_lowest_empty_state_percent": {"U 5f": 79, "S 3p": 12, "U 6d": 5, "the rest": 3}, "other_spins_edge_below_the_valence_band_top_eV": 1.11, "other_spins_edge_above_the_conduction_band_bottom_eV": 0.95, "top_and_bottom_have_opposite_spins": false}, "ground_state": {"method": "r²SCAN+rVV10", "program": "our DFT code", "energy_above_hull_meV_per_atom": 43, "magnetic_order": "ferromagnetic", "kind_of_order_is_decided_in_this_method": false}, "notes_on_the_results": {"notes": ["Part of U 6d lies far down, among the s bands, which pull its lower mark down to −12.8 eV, and can pull its centre too, which comes out at −5.15 eV, so neither is given as a value.", "The highest energy at which Cs 5p holds most of the states is −8.76 eV, and the next band begins 3.90 eV above that.", "The remaining notes are on the crystal's structure and ground state.", "The magnetic order is undecided, since an order that lay near or below parallel spins in rougher runs has no final run on this structure.", "A distortion to a lower symmetry shifts atoms by up to 0.01 Å, which is averaged out in the structure that is given."]}, "run_times": {"this_property": ["Our DFT code, r²SCAN+rVV10 single point with density of states (22 atoms, 60 k-points, 378-point k-mesh for the density of states, spin-polarised): 14 min on 16 vCPUs (Intel Xeon)."]}}